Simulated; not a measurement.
{"material": "amorphous Tm₀.₉Ti₀.₁O₁.₅₅ on 4H-SiC", "family": "amorphous insulators on GaN and silicon carbide", "design": {"channel": "4H-SiC", "host": "Tm", "guest": "Ti", "share": 0.1, "nitrogen": 0}, "what": "one cell of amorphous Tm₀.₉Ti₀.₁O₁.₅₅", "formula": "Ti4Tm36O62", "method": "Quenched from the melt with the learned potential PET-MAD, which also gave the vibrations, and relaxed with its cell in r²SCAN (our DFT code). The gap with vibrations is from one snapshot, so its difference from the gap at rest is noisy. A gap is at Γ. It passes over one filled level for every 20 anions, and up to as many empty ones that are spread over fewer than ten atoms. The optical permittivity is from r²SCAN in VASP.", "check_against_measurements": {"summary": "Barriers for holes were compared with 18 photoemission values from three groups, mostly of simple oxides on GaN. A change of insulator within one group's values was 0.63 eV off, against 1.03 eV for predicting no change, but among the metal oxides alone it was hardly better than predicting no change. Barriers for electrons failed the same check (1.6 eV off, no better than no change), and oxynitrides, the interface's own dipole and the other properties are unchecked.", "properties": {"barrier for holes": {"bar": "missed, with an error in a change of 0.63 eV, where 0.5 was allowed and predicting no change gives 1.03", "least_change_taken_as_resolved": "0.65 eV"}}, "failed": {"barrier for electrons": "an error in a change of 1.63 eV, against a bar of 0.50 and 1.60 for predicting no change"}}, "known_limit": "Against 12 measured cases on GaN and SiC, ten of this method's conduction edges were within about 0.8 eV, as often high as low. MgO's was about 3 eV too low, and that of an oxide of Al and Ti 1.5 eV too high. So a change in the barrier for electrons between insulators was no better than predicting none. Where our DFT code holds a lanthanide's 4f shell in the core, it uses pslibrary's PAW files with an added f projector. That projector was set by agreement with VASP, so a repeat in VASP isn't wholly independent.", "caveats": ["The learned potential treated Tm as Lu. DFT has Tm with its 4f shell in the core, so the edges leave out any 4f levels.", "By our own rule, a cell is partly crystallised if its cations' strongest Bragg peak is over half a perfect crystal's. Glassy ones have 0.15 to 0.4 of it, and some lie between.", "The hybrid's gaps of these glasses can miss those of real films by about 2 eV either way. Silica's is 9.9 eV against a measured 8.9 (Afanas'ev and Stesmans, 2000), and MgO's barriers on GaN are 2.3 eV for holes and 0.1 for electrons, against a measured 1.2 and 2.8 (Supardan and colleagues, 2019)."], "quench_ps": 14.4, "partly_crystallised": false, "density_g_cm3": 8.755, "optical_permittivity_zz": 3.939, "gap_ev": {"r2scan": 3.906, "hse06": 5.179, "dielectric_dependent_pbe0": 5.988, "dielectric_dependent_pbe0_with_vibrations": 5.554}, "cations": {"Ti": {"anions_around": 5.25, "median_bond_angstrom": 1.954}, "Tm": {"anions_around": 6.389, "median_bond_angstrom": 2.245}}, "largest_force_left_ev_angstrom": 0.049, "structure_from_learned_potential": {"lattice_angstrom": [[11.114, 0.0, 0.0], [0.0, 11.114, 0.0], [0.0, 0.0, 11.114]], "sites_fractional": [["Tm", 0.2509, 0.8631, 0.7977], ["O", 0.7247, 0.6376, 0.565], ["Tm", 0.0751, 0.5354, 0.8699], ["O", 0.8884, 0.4011, 0.5668], ["Tm", 0.7137, 0.829, 0.6167], ["O", 0.7339, 0.3211, 0.0868], ["O", 0.764, 0.6239, 0.0172], ["O", 0.1692, 0.0399, 0.8512], ["O", 0.5216, 0.5503, 0.0899], ["Tm", 0.8584, 0.7478, 0.8843], ["Ti", 0.2827, 0.6019, 0.6944], ["Tm", 0.3853, 0.7356, 0.3746], ["O", 0.2111, 0.6561, 0.5449], ["O", 0.3477, 0.9966, 0.6796], ["Tm", 0.3672, 0.4254, 0.0076], ["O", 0.964, 0.408, 0.9803], ["O", 0.5127, 0.052, 0.4596], ["Tm", 0.6275, 0.977, 0.3097], ["Tm", 0.4781, 0.4451, 0.2827], ["O", 0.2587, 0.2854, 0.9274], ["O", 0.5217, 0.7764, 0.5354], ["O", 0.9358, 0.1125, 0.303], ["Tm", 0.6437, 0.7099, 0.1564], ["Tm", 0.811, 0.5047, 0.4181], ["Tm", 0.7838, 0.255, 0.266], ["O", 0.1872, 0.3004, 0.208], ["Tm", 0.3059, 0.3475, 0.5578], ["Tm", 0.6639, 0.4603, 0.979], ["O", 0.5902, 0.9707, 0.6729], ["O", 0.7091, 0.1009, 0.187], ["O", 0.134, 0.3777, 0.469], ["O", 0.3882, 0.742, 0.7388], ["O", 0.9644, 0.2055, 0.7886], ["O", 0.194, 0.5121, 0.0294], ["Tm", 0.8462, 0.2445, 0.9296], ["Ti", 0.4588, 0.9401, 0.5671], ["O", 0.0193, 0.9083, 0.4308], ["Ti", 0.8889, 0.0428, 0.4457], ["Tm", 0.1128, 0.9852, 0.0247], ["Tm", 0.3975, 0.912, 0.11], ["Tm", 0.9101, 0.7792, 0.3145], ["O", 0.2453, 0.8372, 0.9899], ["Tm", 0.0271, 0.7337, 0.6217], ["O", 0.0042, 0.6658, 0.9962], ["O", 0.273, 0.7988, 0.2308], ["Tm", 0.9135, 0.5417, 0.1274], ["Tm", 0.6048, 0.9639, 0.8668], ["Tm", 0.1337, 0.5573, 0.3943], ["Tm", 0.1635, 0.9394, 0.3032], ["O", 0.6779, 0.7922, 0.8116], ["O", 0.2425, 0.0409, 0.1527], ["O", 0.7905, 0.6229, 0.2634], ["O", 0.5166, 0.8208, 0.2593], ["O", 0.9599, 0.6427, 0.4623], ["O", 0.6573, 0.3667, 0.3506], ["O", 0.6256, 0.4322, 0.5825], ["O", 0.4181, 0.3012, 0.4067], ["O", 0.1606, 0.6879, 0.7792], ["O", 0.9381, 0.9238, 0.9326], ["O", 0.5528, 0.5947, 0.3863], ["O", 0.21, 0.2055, 0.6457], ["O", 0.0217, 0.8914, 0.1757], ["Tm", 0.8534, 0.002, 0.1018], ["Tm", 0.0664, 0.2578, 0.3391], ["O", 0.3835, 0.5295, 0.8413], ["Tm", 0.3394, 0.1798, 0.2598], ["O", 0.18, 0.4587, 0.706], ["O", 0.7808, 0.9055, 0.4395], ["Tm", 0.3298, 0.157, 0.8062], ["Tm", 0.5682, 0.1808, 0.0605], ["O", 0.4532, 0.0611, 0.9364], ["O", 0.4124, 0.5201, 0.6017], ["O", 0.8856, 0.854, 0.6948], ["O", 0.3125, 0.9026, 0.4605], ["O", 0.1966, 0.1192, 0.3842], ["O", 0.5391, 0.8235, 0.0066], ["O", 0.3158, 0.5573, 0.3187], ["O", 0.9885, 0.1141, 0.5618], ["O", 0.4509, 0.2541, 0.6604], ["O", 0.4421, 0.3077, 0.153], ["Tm", 0.1676, 0.6902, 0.1018], ["Tm", 0.5849, 0.245, 0.4991], ["O", 0.9245, 0.395, 0.2848], ["O", 0.4821, 0.0624, 0.1979], ["O", 0.7492, 0.1452, 0.4404], ["O", 0.5197, 0.3296, 0.9267], ["Tm", 0.5111, 0.6868, 0.8723], ["O", 0.7634, 0.8593, 0.1923], ["Tm", 0.1899, 0.0343, 0.5572], ["Tm", 0.0347, 0.3009, 0.6413], ["Tm", 0.7853, 0.4924, 0.6988], ["Ti", 0.5632, 0.5951, 0.543], ["O", 0.0451, 0.6366, 0.2392], ["O", 0.9874, 0.1474, 0.0516], ["O", 0.1142, 0.9003, 0.6688], ["O", 0.7396, 0.3588, 0.824], ["Tm", 0.1108, 0.2967, 0.0383], ["O", 0.7276, 0.0833, 0.9486], ["O", 0.6263, 0.5583, 0.8029], ["Tm", 0.5165, 0.4073, 0.7522], ["Tm", 0.9856, 0.0133, 0.7628], ["O", 0.9269, 0.6108, 0.7593]]}, "structure_after_r2scan": {"lattice_angstrom": [[11.092, -0.016, -0.134], [-0.016, 11.057, 0.263], [-0.134, 0.263, 11.244]], "sites_fractional": [["Tm", 0.2548, 0.859, 0.8027], ["O", 0.7269, 0.6419, 0.5624], ["Tm", 0.081, 0.5371, 0.8739], ["O", 0.891, 0.4064, 0.5695], ["Tm", 0.7116, 0.8308, 0.6186], ["O", 0.7396, 0.3186, 0.0845], ["O", 0.7646, 0.6269, 0.0185], ["O", 0.1689, 0.0362, 0.8546], ["O", 0.5213, 0.5529, 0.0763], ["Tm", 0.8622, 0.7481, 0.8836], ["Ti", 0.2871, 0.6011, 0.6935], ["Tm", 0.3793, 0.736, 0.3792], ["O", 0.2154, 0.6601, 0.5391], ["O", 0.3498, 0.9966, 0.6807], ["Tm", 0.3713, 0.4212, 0.0], ["O", 0.9683, 0.4043, 0.983], ["O", 0.5078, 0.055, 0.4528], ["Tm", 0.6227, 0.9694, 0.3109], ["Tm", 0.472, 0.4473, 0.281], ["O", 0.2597, 0.2828, 0.9242], ["O", 0.5234, 0.7806, 0.5309], ["O", 0.9343, 0.1159, 0.3105], ["Tm", 0.6389, 0.7095, 0.1555], ["Tm", 0.8009, 0.5004, 0.4181], ["Tm", 0.7805, 0.2538, 0.2685], ["O", 0.1888, 0.2999, 0.2076], ["Tm", 0.3107, 0.3508, 0.5565], ["Tm", 0.6677, 0.4613, 0.978], ["O", 0.5923, 0.9755, 0.667], ["O", 0.7073, 0.0987, 0.1916], ["O", 0.1344, 0.3763, 0.4691], ["O", 0.3927, 0.7453, 0.7379], ["O", 0.9633, 0.208, 0.7886], ["O", 0.2032, 0.509, 0.0282], ["Tm", 0.8478, 0.2449, 0.9285], ["Ti", 0.4555, 0.9407, 0.5656], ["O", 0.0205, 0.9036, 0.4409], ["Ti", 0.8889, 0.0426, 0.4513], ["Tm", 0.1076, 0.973, 0.026], ["Tm", 0.3948, 0.9127, 0.1073], ["Tm", 0.9043, 0.7801, 0.318], ["O", 0.2435, 0.8287, 0.9954], ["Tm", 0.0285, 0.7415, 0.6166], ["O", 0.0133, 0.6633, 0.9982], ["O", 0.2664, 0.8065, 0.2363], ["Tm", 0.9143, 0.5414, 0.1307], ["Tm", 0.6008, 0.9664, 0.8624], ["Tm", 0.1256, 0.5605, 0.4012], ["Tm", 0.1569, 0.9434, 0.3053], ["O", 0.6796, 0.797, 0.8143], ["O", 0.2356, 0.0454, 0.1495], ["O", 0.7896, 0.6209, 0.2615], ["O", 0.5102, 0.817, 0.2545], ["O", 0.9583, 0.6435, 0.4629], ["O", 0.6526, 0.3652, 0.3489], ["O", 0.6324, 0.4329, 0.5765], ["O", 0.4154, 0.3042, 0.4062], ["O", 0.1669, 0.686, 0.7726], ["O", 0.9321, 0.9248, 0.9323], ["O", 0.5498, 0.5957, 0.3824], ["O", 0.2125, 0.2057, 0.6446], ["O", 0.0087, 0.8971, 0.1837], ["Tm", 0.8457, 0.0008, 0.1015], ["Tm", 0.0684, 0.2608, 0.339], ["O", 0.3895, 0.5252, 0.8313], ["Tm", 0.3424, 0.1765, 0.2624], ["O", 0.1812, 0.4595, 0.7033], ["O", 0.7797, 0.9049, 0.4406], ["Tm", 0.3259, 0.155, 0.8071], ["Tm", 0.5678, 0.1773, 0.0601], ["O", 0.4508, 0.0577, 0.9385], ["O", 0.4168, 0.5226, 0.5978], ["O", 0.8864, 0.8573, 0.6943], ["O", 0.3113, 0.9044, 0.4635], ["O", 0.1972, 0.1185, 0.3833], ["O", 0.5368, 0.8239, 0.0032], ["O", 0.305, 0.5649, 0.3077], ["O", 0.9912, 0.1153, 0.564], ["O", 0.4552, 0.2536, 0.6597], ["O", 0.4454, 0.3083, 0.1545], ["Tm", 0.1805, 0.6751, 0.1162], ["Tm", 0.5845, 0.2404, 0.5002], ["O", 0.92, 0.3957, 0.2891], ["O", 0.4788, 0.06, 0.1955], ["O", 0.751, 0.1457, 0.4474], ["O", 0.5235, 0.3277, 0.9274], ["Tm", 0.517, 0.6839, 0.8721], ["O", 0.7542, 0.8587, 0.1991], ["Tm", 0.1907, 0.0348, 0.5584], ["Tm", 0.0398, 0.3046, 0.6419], ["Tm", 0.7921, 0.4977, 0.6973], ["Ti", 0.5661, 0.595, 0.5389], ["O", 0.0419, 0.638, 0.24], ["O", 0.9844, 0.1402, 0.0506], ["O", 0.1153, 0.9024, 0.6757], ["O", 0.7351, 0.3611, 0.8222], ["Tm", 0.1157, 0.2839, 0.0386], ["O", 0.7211, 0.085, 0.9516], ["O", 0.6315, 0.5627, 0.7941], ["Tm", 0.5283, 0.4032, 0.7502], ["Tm", 0.9866, 0.0159, 0.7615], ["O", 0.9307, 0.6154, 0.7616]]}, "run_times": ["r²SCAN and HSE06 on the channel's crystal in our DFT code (8 atoms): 8 s on 16 vCPUs (Intel Xeon).", "melt, quench and vibrations of the glass with PET-MAD, 6 runs (102 atoms): 2,441 to 3,265 s each on 4 vCPUs (AMD EPYC).", "r²SCAN relaxation of the glass in our DFT code, 6 runs (102 atoms): 135 to 993 s each on 16 vCPUs (AMD EPYC, Intel Xeon).", "levels of the glass in our DFT code, once with HSE06 and twice with dielectric-dependent PBE0, 6 runs (102 atoms): 240 to 572 s each on 16 vCPUs (AMD EPYC, Intel Xeon).", "melt and quench of the insulator on the channel with PET-MAD, 10 runs (272 atoms): 594 to 1,373 s each on 16 vCPUs (AMD EPYC, Intel Xeon).", "r²SCAN relaxation of the stack in our DFT code, 10 runs (368 atoms): 253 to 580 s each on 16 vCPUs (Intel Xeon)."]}